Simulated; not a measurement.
{"formula": "SrBiTaO6", "space_group": "P-31c", "property": "effective masses", "method": {"name": "r²SCAN without spin–orbit coupling or phonons, as the bare bands' conductivity masses, averaged over each edge's carriers at 300 K", "program": "The DFT code and BoltzTraP2 26.3.1", "known_error": "We have no test on bands as narrow as its holes', whose masses depend strongly on the functional, and whose real carriers often hop as small polarons, while in our tests the electrons' masses of 12 semiconductors were 8% off HSE06's."}, "notes": ["A carrier's mass is the harmonic mean over directions.", "The distance to the next band is the least at one k-point, among the states within 0.1 eV of the edge.", "Spin–orbit coupling on its heavy atoms can change the masses markedly.", "Coordinates of k are in the reciprocal axes of the conventional cell.", "The remaining notes are on the crystal's structure and ground state.", "The gap in r²SCAN is typically 20 to 30% too narrow, by our tests."], "values": {"electron_mass_mₑ": 0.68, "electron_masses_by_direction_mₑ": {"in the ab plane": 0.47, "along c": 8.6}, "electron_density_of_states_mass_mₑ": 1.0, "effective_density_of_conduction_states_at_300_K_per_cm3": 2.7e+19, "conduction_bottom_at": "Γ", "distance_to_the_next_conduction_band_eV": 0.0, "hole_mass_mₑ": 6.3, "hole_masses_by_direction_mₑ": {"in the ab plane": 7.7, "along c": 4.6}, "hole_density_of_states_mass_mₑ": 10, "effective_density_of_valence_states_at_300_K_per_cm3": 7.9e+20, "valence_top_at": "near k = (0.65, −0.31, 0.48)", "distance_to_the_next_valence_band_eV": 0.0}, "structure": {"cell": {"a": 5.475, "c": 10.594}, "sites": [["Sr", "2b", 0, 0, 0], ["Bi", "2c", "1/3", "2/3", 0.25], ["Ta", "2d", "2/3", "1/3", 0.25], ["O", "12i", 0.0145, 0.386, 0.6438]], "relaxed_in": "r²SCAN", "starting_structure": "a calculated one from the Alexandria database"}, "ground_state": {"method": "r²SCAN", "program": "dft", "energy_above_hull_meV_per_atom": 80, "magnetic_order": "none"}, "run_times": {"this_property": ["r²SCAN single point with band energies, 2 runs (18 atoms, 48 k-points): 11 s (bands at 1 k-point) and 17 s (bands at 35 k-points) on 4 vCPUs (AMD EPYC).", "r²SCAN single point with band energies, 4 runs (18 atoms, 48 k-points): from 12 s (bands at 129 k-points) to 35 s (bands at 320 k-points) on 16 vCPUs (AMD EPYC), summing to 89 s.", "BoltzTraP2, band interpolation and Boltzmann transport (18 atoms, 10 bands, 315 irreducible k-points): 7 s on 4 vCPUs (AMD EPYC).", "Together these used 26 vCPU-minutes."]}}